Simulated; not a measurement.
{"formula": "BaZr2F10", "space_group": "C2/c", "property": "point defect", "of": {"defect": "K on Ba's site"}, "method": {"name": "r²SCAN supercell at one k-point, searched from several starting structures in PBEsol, corrected for its size, and set against HSE06's band edges", "program": "VASP 6.6.1, with our DFT code for the band edges and the permittivity, and pydefect 0.10.1 for the correction", "known_error": "Twenty-four acceptors' levels were 0.26 eV from measured ones on average, and mostly too deep; formation energies were 0.5 eV off for Schottky and Frenkel pairs, nearly all in halides, and a like calculation of neutral oxygen vacancies was 0.8 eV off."}, "notes": ["Charges from +3 to −1 were calculated, in a supercell of 78 atoms whose images lie 11.5 Å apart. There, at one mean-value k-point, away from Γ, VASP relaxed 15 defect structures with PBEsol, and then, with r²SCAN, the best at each charge that the defect held. A relaxation stops, often at its first step in the second functional, once it is predicted to gain under 4 meV more in the first or 8 meV in the second, and that gain is counted. One that runs out of steps may have up to 50 meV left. The size correction (after Kumagai and Oba) uses a static permittivity of 7.5 to 8.8 by axis.", "Only the nearest neighbours are listed, so longer bonds may be left out.", "The remaining notes are on the crystal's structure and ground state.", "The gap of a halide in r²SCAN is typically 25 to 35% too narrow, by our tests."], "caution": "Some of these results are doubtful; see the notes after them.", "structure": {"cell": {"a": 6.074, "b": 15.644, "c": 8.779, "beta": 106.65}, "sites": [["Ba", "4e", 0, 0.0699, 0.25], ["Zr", "8f", 0.1874, 0.3447, 0.0972], ["F", "4e", 0, 0.2988, 0.25], ["F", "4e", 0, 0.7987, 0.25], ["F", "8f", 0.1121, 0.3602, 0.5636], ["F", "8f", 0.1487, 0.2068, 0.0701], ["F", "8f", 0.194, 0.0552, 1.0001], ["F", "8f", 0.2412, 0.4328, 0.2663]], "relaxed_in": "r²SCAN", "starting_structure": "a measured one from the Crystallography Open Database"}, "values": {"stable_charges": null, "transition_levels": null, "formation_energy_with_fermi_level_at_valence_band_top_eV": null, "formation_energy_with_fermi_level_in_mid_gap_eV": null}, "ground_state": {"method": "r²SCAN", "program": "our DFT code", "energy_above_hull_meV_per_atom": 14, "magnetic_order": "none"}, "notes_on_the_results": {"notes": ["The band edges are HSE06's, by our DFT code, 8.3 eV apart. Aligned by the mean electrostatic potential, HSE06's valence-band top lies 1.04 eV below r²SCAN's, and its conduction-band bottom 0.49 eV above r²SCAN's, whose gap is 6.77 eV with the supercell's settings. Unless it is said below, a deep level stays put while those edges move, so its depth changes by that edge's shift.", "The defect's levels aren't settled, since at a charge of −1 a run didn't finish or didn't settle, and at a charge of +3 the whole cell rearranged. Started from the same rearrangement, the perfect supercell gains nothing that matters in PBEsol, so the rearrangement is the defect's own, and reaches too far for this cell.", "The study goes on without counting those runs of the defect, so none of the numbers below is settled. That leaves no calculated state at a charge of +3, though one there may be stable. It may lie far lower, so any formation energy below may be far too high, and any charge beyond those that were calculated is a guess. As the Fermi level rises through the gap, the defect's charge goes from +2 to 0, then −1. (+2/0) isn't settled: it comes out 0.63 eV above the valence-band top and 7.67 eV below the conduction-band bottom, but would move towards the trapped hole's level by as much as that one is too deep, divided by its change of charge. The crossing (+2/−1) doesn't depend on that, and lies 1.37 eV above the valence-band top. (0/−1) lies 2.86 eV above the valence-band top and 5.44 eV below the conduction-band bottom: its hole traps itself on a pair of F that were 2.48 Å apart. That comes from the closed shell's own orbital, counted from the band edge, which avoids the self-interaction that spreads such a carrier. This level moves with that edge, so HSE06's shift is no part of its depth.", "At a charge of −1, it has 10 F at 2.71 to 3.06 Å, where Ba had 10 F at 2.69 to 2.95 Å. At a charge of +2, with one unpaired electron and 84% of the atoms' spin on two F, it has 9 F at 2.57 to 3.05 Å, where Ba had 10 F at 2.69 to 2.95 Å (of which 1 F is now 3.24 Å away), and lies 0.4 Å off the site, and 2 F atoms have moved 1.3 to 1.5 Å off their sites, and two F have formed a bond of 1.50 Å. At a charge of 0 the defect has the trapped hole. It is shared by two F, which close from 2.48 to 1.92 Å and hold 49% of its orbital each.", "Formation energy, not settled: −0.52 eV with the Fermi level in mid-gap (−0.49 eV at the valence-band top and −4.67 eV at the conduction-band bottom), under the conditions of growth that favour the defect most, with chemical potentials, counted from the elements at 0 K, of −5.59 eV for K and −10.98 eV for Ba, in equilibrium with F₂ gas at 1000 K and 1 bar, solid BaZrF₆ from the Materials Project and solid KZrF₅ from the Materials Project. Where the energy is below zero, the defect would form until it had moved the Fermi level. These energies put the crystal 14 meV per atom above its competing phases of other formulas, which is within the functional's error, so it is taken as level with them, which narrows the chemical potentials' range or fixes them.", "At a charge of 0 the defect can capture an electron from the conduction-band bottom, which frees 5.44 eV. Its luminescence isn't settled, since its levels aren't, so these numbers are only for information. The atoms then move, by 6.3 amu^½ Å in mass-weighted distance, and give 2.84 eV to phonons, so the emission peaks at 2.60 eV. Of that relaxation, 0.58 eV is the correction for the cell's size, mostly for the ions' polarisation beyond it. The motion and its forces are only those within the cell. By the forces that set off that motion, the phonons' mean energy is 57 meV, and so the Huang–Rhys factor is 50. That makes the band 0.94 eV wide at half its height in the cold, and 1.06 eV at 300 K. The two states' parabolas cross 0.59 eV up, which is the classical barrier to capture without light. Any error in HSE06's gap passes into these energies.", "At a charge of +3 and −1 at least one starting structure didn't settle, or rearranged the whole cell, and is left out."]}, "run_times": {"this_property": ["Our DFT code, r²SCAN single point (26 atoms, 24 k-points): 19 s on 4 vCPUs (AMD EPYC).", "Our DFT code, HSE06 single point with band energies (26 atoms, 12 k-points, bands at 2 k-points): 95 s on 16 vCPUs (AMD EPYC).", "Our DFT code, r²SCAN single point with band energies (26 atoms, 60 k-points, bands at 4 k-points): 10 s on 16 vCPUs (AMD EPYC).", "Our DFT code, r²SCAN DFPT Γ-point phonons, permittivity and Born charges with their ground state (26 atoms, 24 k-points, further k-points of its own for the field's response): 78 s on 16 vCPUs (AMD EPYC).", "pydefect, finite-size charge corrections, 21 runs: 2 to 3 s each on 4 vCPUs, summing to 47 s.", "Its runs, timed or not, include those on the perfect crystal, and any on an element, but not those behind its hull of competing phases."]}}